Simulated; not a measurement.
{"formula": "Ba3TeS2", "space_group": "Immm", "property": "electric field gradients and quadrupole couplings", "method": {"name": "r²SCAN+rVV10", "program": "dft", "known_error": "In our tests on 74 crystals, 83 quadrupole couplings of various elements lay typically 10% from the measured ones, and within 25% four times in five, though small ones can be far off."}, "notes": ["The gradients are for atoms at rest. Vzz is the tensor's principal value of largest size. A coupling is the size of eQVzz/h, for the isotope's tabulated quadrupole moment Q (Stone, IAEA, INDC(NDS)-0833, 2021). A site's number counts its element's sites in the structure's order.", "Spin–orbit coupling is left out, which can move the gradients at and beside Te. In our tests it moved some heavy elements' by next to nothing, and Bi's in Bi₂Se₃ by over half.", "The remaining notes are on the crystal's structure and ground state.", "The gap in r²SCAN+rVV10 is typically 20 to 30% too narrow, by our tests.", "With spin–orbit coupling a gap in r²SCAN+rVV10 is usually too narrow, so it needn't be nearer the real one than the gap without."], "caution": "The crystal's structure or ground state is in some doubt; see the notes after the results.", "values": {"sites": {"Ba1": {"Vzz_1e21_V_per_m2": -3.9, "asymmetry": 0.3, "isotope": "137Ba", "quadrupole_coupling_size_MHz": 22.3, "highest_NQR_line_MHz": 11.3}, "Ba2": {"Vzz_1e21_V_per_m2": 4.28, "asymmetry": 0.11, "isotope": "137Ba", "quadrupole_coupling_size_MHz": 24.4, "highest_NQR_line_MHz": 12.2}, "Te": {"Vzz_1e21_V_per_m2": 3.55, "asymmetry": 0.56}, "S": {"Vzz_1e21_V_per_m2": 1.06, "asymmetry": 0.29, "Vzz_axis": "along b (towards a neighbouring Ba)", "isotope": "33S", "quadrupole_coupling_size_MHz": 1.78, "highest_NQR_line_MHz": 0.901}}}, "structure": {"cell": {"a": 4.641, "b": 6.661, "c": 14.014}, "sites": [["Ba", "2a", 0, 0, 0], ["Ba", "4i", 0, 0, 0.3182], ["Te", "2d", 0.5, 0, 0.5], ["S", "4j", 0.5, 0, 0.165]], "relaxed_in": "r²SCAN+rVV10", "starting_structure": "a calculated one from the Alexandria database"}, "ground_state": {"method": "r²SCAN+rVV10", "program": "dft", "energy_above_hull_meV_per_atom": 45, "magnetic_order": "none"}, "notes_on_the_results": {"notes": ["By Löwdin's projections, S's p orbital along the axis of Vzz holds 1.62 electrons, and the two across it 1.62 each on average. These counts move charge from anions to cations, so they compare only between sites with like neighbours, and to about 0.03 electron. In our tests an imbalance of under 0.2 electron followed the gradient poorly.", "The remaining notes are on the crystal's structure and ground state.", "Another structure of this formula, one from OQMD in space group P-3m1, lies 18 meV per atom below the crystal."]}, "run_times": {"this_property": ["r²SCAN+rVV10 single point with electric field gradients (6 atoms, 200 k-points): 16 s on 4 vCPUs (AMD EPYC).", "r²SCAN+rVV10 single point (6 atoms, 200 k-points): 13 s on 4 vCPUs (AMD EPYC).", "Together these used 1.9 vCPU-minutes."]}}